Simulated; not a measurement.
{"formula": "In2Si2O7", "space_group": "C2/m", "property": "vacancy", "of": {"defect": "O vacancy", "site": ["O", "8j", 0.2349, 0.1558, 0.2186], "charge": 0}, "method": {"name": "r²SCAN supercell, relaxed in a fixed cell", "program": "dft", "known_error": "In 25 pure metals the vacancy's energy was 0.3 eV from the measured one on average and up to 1.1 eV off, and O's in twelve oxides 0.8 eV and up to 1.9; no alloy or metallic compound was checked, and of magnetic compounds only two oxides, whose O vacancies were 0.3 and 0.9 eV too high."}, "notes": ["It is in a supercell of 88 atoms that repeats every 10.3 Å.", "In the compound the chemical potential of O is at most its element's, and wherever it is lower, the vacancy costs less by as much.", "Only the neutral defect was calculated, though in a crystal with a gap a charged one may cost less.", "An element's sites are numbered in the order in which the structure lists them.", "The remaining notes are on the crystal's structure and ground state.", "The gap in r²SCAN is typically 20 to 30% too narrow, by our tests."], "values": {"formation_energy_with_its_atom_put_in_its_element_eV": 5.4, "the_same_with_no_atom_moved_eV": 5.84, "element_as": "O₂ molecules", "change_of_net_moment_muB": 0.0}, "structure": {"cell": {"a": 6.65, "b": 8.634, "c": 4.711, "beta": 102.82}, "sites": [["In", "4g", 0, 0.3078, 0], ["Si", "4i", 0.2201, 0, 0.4101], ["O", "2c", 0, 0, 0.5], ["O", "4i", 0.3897, 0, 0.7171], ["O", "8j", 0.2349, 0.1558, 0.2186]], "relaxed_in": "r²SCAN", "starting_structure": "a measured one from the Crystallography Open Database"}, "ground_state": {"method": "r²SCAN", "program": "dft", "energy_above_hull_meV_per_atom": 0, "magnetic_order": "none"}, "notes_on_the_results": {"notes": ["Of the sites that DFT relaxed, the cheapest is O3.", "Relaxing moves the nearest atom, Si, by 0.11 Å inwards. The only distance that shortens by 0.4 Å or more, to under 3.6 Å, is In–Si, from 3.42 to 2.90 Å.", "The crystal's gap in r²SCAN is 3.63 eV, and the vacancy leaves 2.0 electrons in it, about 1.1 eV above the valence band.", "A learned potential (PET-OMat) gave DFT its first guesses, and found no other low minimum by pushing the atoms around this vacancy. From the undistorted crystal, DFT reached the same energy. Also relaxed: O2, 0.10 eV higher (its largest move is O's 0.22 Å and its highest filled level lies about 1.4 eV above the valence band); O1, 0.17 eV higher (its largest move is Si's 0.34 Å, its tightest new contact is Si–Si at 2.55 Å and its highest filled level lies about 0.9 eV above the valence band)."]}, "run_times": {"this_property": ["The learned potential PET-OMat, relaxations of a supercell with a vacancy (87 atoms, 3 defect positions): 73 s on 16 vCPUs (Intel Xeon).", "r²SCAN relaxation in a fixed cell, 6 runs (9 k-points): from 88 s (87 atoms, 5 steps) to 4.2 min (87 atoms, 7 steps) on 16 vCPUs, summing to 16 min.", "r²SCAN single point, 15 runs (87 atoms): from 22 s (9 k-points) to 3.0 min (9 k-points, spin-polarised) on 16 vCPUs, summing to 21 min.", "r²SCAN single point, 2 runs (11 atoms): 3 s (72 k-points) and 4 s (128 k-points) on 4 vCPUs (AMD EPYC).", "Together these used 10 vCPU-hours.", "Its runs, timed or not, include those on the perfect crystal, but not any shared ones behind its element's energy."]}}